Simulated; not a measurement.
{"material": "amorphous SiO₂/largely crystalline HfO₂ with an oxide layer of 75% Ac and 25% Pm", "family": "dipole layers between amorphous silica and largely crystalline hafnia", "design": {"dopant": "Ac", "codopant": "Pm", "share": 25}, "added_cations_1e14_per_cm2": {"Ac": 5.44, "Pm": 1.81}, "method": "Learned potentials made this structure. NEP89 quenched the two films, and PET-MAD relaxed them, and then, with every mass set to 25 u, melted the middle of the stack at 5000 K, held it at 3200 K for 4.5 ps, cooled it to 1400 K in 9 ps and then to 100 K, and relaxed it. r²SCAN in our DFT code at 500 eV (PAW, Γ point, dipole correction) then relaxed it for up to 12 steps, towards 0.12 eV/Å. Atoms tagged 0 stayed where the potentials put them, and those tagged 2 moved as one body. The undoped stacks' and crystalline oxides' values were calculated beforehand in our DFT code, with the same PAW files. A threshold shift is the vacuum step of a blank, which is the same stack with a layer of HfO₂, less this stack's. The learned potential is poor for open 4f shells, so it melted La in place of Pm, and only the DFT relaxation tells the two apart. There Pm is trivalent, with its 4f electrons held in the core, so their levels are left out of the gap.", "check_against_measurements": "This method missed its check: for six elements, differences between mean shifts were 0.32 V off, where 0.25 was allowed and predicting no change gives 0.44. That supports a large change's direction, and not its size. The other quantities are unchecked. No measured shift was compared for Ac. No measured shift was compared for Pm.", "limits": "There is no silicon channel, gate metal or fixed charge, and the layer was put at the interface by hand. The potentials have no explicit long-range electrostatics. PET-MAD's energies favour large dipoles more than r²SCAN's do, so it probably exaggerates differences between layers. The slab's free faces can set its gap. The melt's height is fixed by an assumed volume for each oxide, which the added thickness mostly repeats.", "note": "This is one small glass. Its step scatters from glass to glass by 0.6 to 1.2 V, depending on the layer, so only the mean of many is a prediction. A state's shares are as our DFT code divides it among the atoms, and another division would give other shares.", "caution": "Some of these results are doubtful; see the notes after them.", "zero_of_the_shifts": "The blank only adds HfO₂ to HfO₂, which should shift nothing, yet its vacuum step lies 0.26 ± 0.05 V from that of the stack with no layer, for an unknown cause. So the zero of these shifts is unsure by about that much, and those from the blank were mostly more negative than the measured ones.", "threshold_shift_of_all_cells_V": {"mean": -0.536, "standard_error": 0.059, "cells": 127, "mean_from_the_stack_with_no_layer": -0.267}, "r2SCAN": {"vacuum_step_hafnia_less_silica_eV": -1.445, "slab_gap_eV": 2.84, "highest_filled_state_shares": {"O": 0.91, "Si": 0.0, "Hf": 0.0, "Ac": 0.09, "Pm": 0.0}, "lowest_empty_state_shares": {"O": 0.42, "Si": 0.0, "Hf": 0.58, "Ac": 0.0, "Pm": 0.0}, "threshold_shift_V": 0.3, "largest_force_left_eV_per_angstrom": 0.119, "dopants": {"Ac": {"effective_coordination_number": 5.27, "oxygen_bond_angstrom": 2.523, "share_of_its_oxygens_on_Si": 0.23, "share_of_its_oxygens_on_Hf": 0.69}, "Pm": {"effective_coordination_number": 5.76, "oxygen_bond_angstrom": 2.393, "share_of_its_oxygens_on_Si": 0.46, "share_of_its_oxygens_on_Hf": 0.54}}, "Si_O_Si_bridges": 44, "oxygens_on_one_Si": 8, "O_O_bonds": 0}, "structure_from_the_learned_potentials": {"cell_angstrom": [10.5, 10.5, 30.0], "elements": "O O O O O O O O O Si O O Si Si O Si Si Si O O O O O O O Si O O O O O Si O O O O O O O O O O Si Si Si O Si O O O Si O O O Si Si O O Si Si Si O Si O Si Si O O Si O Si Si O Hf O O Hf Hf Hf O O Hf Hf O O O O Hf O O O O Hf Hf Hf Hf Hf O O O O Hf Hf O O O Hf O Hf O O O Hf Hf O O Hf O O Hf O Hf O O O Hf Hf O O O O O O Hf O O O O O O O O O O Ac O O O Ac O O Ac O Ac O Pm O O O O Pm Ac Ac O", "tags": "01101110110101000101001000100111001000011100110111111101000100000100111121112212122111121122111111222112222212221121222222121221111122122212111111111111111111111111", "positions_angstrom": [[2.528, 2.356, 7.892], [5.152, 7.919, 15.049], [10.215, 0.15, 10.865], [9.384, 2.866, 5.619], [5.616, 5.901, 18.79], [0.464, 1.429, 13.192], [8.61, 1.807, 12.336], [5.701, 1.542, 8.277], [4.007, 1.663, 10.239], [2.64, 8.633, 9.512], [9.777, 0.232, 5.889], [10.334, 5.443, 12.42], [1.121, 2.605, 8.666], [9.8, 0.689, 12.365], [4.651, 5.591, 5.349], [5.046, 5.304, 8.504], [5.757, 1.38, 6.664], [9.359, 9.631, 9.935], [10.267, 6.33, 7.705], [9.19, 9.9, 13.213], [6.161, 8.542, 8.007], [0.676, 4.146, 8.509], [6.546, 9.581, 13.505], [8.3, 8.687, 6.337], [2.06, 7.514, 8.49], [2.782, 2.344, 6.273], [2.151, 10.184, 9.22], [6.246, 7.569, 5.564], [6.214, 5.723, 7.472], [7.87, 9.657, 10.677], [9.509, 8.026, 10.28], [9.003, 5.373, 11.581], [2.756, 3.814, 5.585], [6.211, 10.37, 6.19], [6.499, 2.195, 10.808], [10.495, 1.789, 7.824], [9.468, 9.701, 8.343], [2.093, 6.323, 6.18], [4.251, 1.66, 6.051], [4.24, 8.981, 9.619], [1.451, 2.054, 10.154], [6.554, 7.558, 10.42], [6.706, 8.83, 6.51], [8.045, 3.649, 6.206], [5.036, 9.224, 14.072], [2.577, 0.149, 11.755], [3.29, 5.213, 6.168], [8.251, 8.444, 15.119], [7.839, 4.277, 11.956], [4.637, 6.583, 9.337], [2.584, 0.868, 10.269], [5.36, 3.967, 9.376], [2.19, 8.179, 10.994], [8.244, 6.855, 12.096], [1.117, 7.121, 7.219], [7.285, 2.732, 12.127], [1.428, 1.684, 5.624], [7.371, 4.934, 5.377], [9.78, 4.975, 8.471], [2.537, 9.04, 12.335], [6.162, 5.963, 5.866], [6.855, 2.518, 6.229], [9.676, 9.382, 6.772], [8.59, 4.231, 7.645], [10.389, 1.69, 6.193], [5.456, 7.977, 9.328], [3.717, 4.89, 7.698], [0.492, 8.458, 6.527], [7.94, 9.838, 14.335], [9.192, 5.267, 9.956], [5.379, 2.355, 9.648], [7.986, 8.014, 10.96], [3.607, 9.158, 24.651], [1.728, 1.492, 17.258], [3.706, 4.051, 13.162], [1.804, 2.448, 15.548], [1.858, 2.757, 24.22], [1.858, 8.006, 24.218], [0.117, 4.139, 19.271], [7.11, 6.717, 24.587], [5.397, 0.578, 19.068], [3.607, 5.342, 23.12], [5.358, 8.006, 24.219], [1.639, 0.382, 19.249], [7.093, 3.039, 20.776], [7.16, 8.195, 20.913], [8.276, 8.053, 18.689], [0.111, 0.093, 23.12], [5.738, 3.113, 18.626], [0.008, 3.955, 17.185], [0.106, 3.908, 24.644], [5.357, 9.473, 22.831], [2.077, 1.85, 20.553], [5.427, 1.956, 20.518], [5.495, 6.933, 20.526], [9.423, 5.528, 16.731], [7.205, 4.454, 19.048], [1.595, 5.563, 18.904], [0.109, 6.718, 24.587], [3.609, 1.468, 24.593], [1.858, 4.222, 22.829], [7.048, 9.66, 19.412], [3.575, 9.881, 19.117], [8.86, 9.477, 22.827], [1.86, 1.495, 22.639], [8.861, 6.748, 22.633], [8.858, 2.755, 24.213], [0.109, 9.16, 24.645], [8.689, 1.796, 20.489], [7.105, 3.906, 24.64], [5.355, 1.494, 22.633], [7.109, 1.467, 24.584], [8.836, 7.018, 20.478], [1.73, 6.83, 20.424], [5.358, 6.745, 22.635], [7.031, 0.484, 21.04], [5.356, 2.756, 24.214], [8.857, 4.225, 22.826], [8.864, 1.497, 22.631], [0.107, 5.342, 23.118], [1.86, 6.744, 22.635], [7.108, 0.09, 23.118], [0.08, 0.649, 16.759], [3.608, 3.909, 24.646], [1.822, 2.908, 18.728], [7.107, 5.342, 23.118], [3.608, 0.091, 23.124], [0.14, 2.537, 20.71], [5.137, 8.525, 19.334], [3.387, 0.359, 17.326], [3.637, 6.066, 20.881], [3.584, 0.354, 20.959], [1.861, 9.47, 22.827], [8.859, 8.008, 24.215], [9.284, 4.955, 14.885], [3.608, 6.717, 24.59], [0.108, 1.467, 24.59], [5.356, 4.223, 22.824], [0.035, 8.06, 20.394], [7.108, 9.158, 24.644], [8.786, 3.074, 18.92], [7.431, 5.203, 17.035], [8.868, 0.188, 19.331], [1.457, 8.757, 13.453], [9.79, 2.534, 15.077], [0.11, 5.467, 21.011], [7.144, 5.618, 20.857], [3.701, 3.013, 20.497], [5.763, 1.314, 16.532], [4.502, 0.139, 14.705], [9.127, 5.606, 18.965], [3.019, 1.964, 13.599], [4.071, 8.796, 12.817], [3.754, 4.458, 18.18], [6.383, 2.779, 13.456], [10.187, 7.286, 13.91], [10.372, 7.227, 16.391], [4.665, 3.62, 16.015], [2.413, 8.255, 19.15], [6.745, 9.767, 17.372], [6.63, 7.628, 16.812], [5.424, 4.862, 14.171], [10.426, 9.095, 18.053], [7.923, 0.732, 15.165]]}, "structure_after_r2SCAN": {"cell_angstrom": [10.5, 10.5, 30.0], "elements": "O O O O O O O O O Si O O Si Si O Si Si Si O O O O O O O Si O O O O O Si O O O O O O O O O O Si Si Si O Si O O O Si O O O Si Si O O Si Si Si O Si O Si Si O O Si O Si Si O Hf O O Hf Hf Hf O O Hf Hf O O O O Hf O O O O Hf Hf Hf Hf Hf O O O O Hf Hf O O O Hf O Hf O O O Hf Hf O O Hf O O Hf O Hf O O O Hf Hf O O O O O O Hf O O O O O O O O O O Ac O O O Ac O O Ac O Ac O Pm O O O O Pm Ac Ac O", "tags": "01101110110101000101001000100111001000011100110111111101000100000100111121112212122111121122111111222112222212221121222222121221111122122212111111111111111111111111", "positions_angstrom": [[2.528, 2.356, 7.892], [5.137, 8.052, 14.955], [10.328, 0.016, 10.823], [9.384, 2.866, 5.619], [5.5, 6.067, 18.472], [0.507, 1.362, 13.112], [8.674, 1.654, 12.15], [5.701, 1.542, 8.277], [3.998, 1.724, 10.236], [2.633, 8.662, 9.5], [9.777, 0.232, 5.889], [10.441, 5.477, 12.352], [1.121, 2.605, 8.666], [9.89, 0.57, 12.31], [4.651, 5.591, 5.349], [5.046, 5.304, 8.504], [5.757, 1.38, 6.664], [9.395, 9.559, 9.925], [10.267, 6.33, 7.705], [9.279, 9.724, 13.107], [6.161, 8.542, 8.007], [0.676, 4.146, 8.509], [6.644, 9.484, 13.342], [8.3, 8.687, 6.337], [2.06, 7.514, 8.49], [2.782, 2.344, 6.273], [2.183, 10.223, 9.197], [6.246, 7.569, 5.564], [6.214, 5.723, 7.472], [7.909, 9.612, 10.656], [9.504, 7.944, 10.237], [9.079, 5.35, 11.574], [2.756, 3.814, 5.585], [6.211, 10.37, 6.19], [6.499, 2.181, 10.811], [10.495, 1.789, 7.824], [9.468, 9.701, 8.343], [2.093, 6.323, 6.18], [4.251, 1.66, 6.051], [4.239, 8.986, 9.595], [1.441, 2.067, 10.154], [6.554, 7.537, 10.406], [6.706, 8.83, 6.51], [8.045, 3.649, 6.206], [5.091, 9.293, 13.892], [2.621, 0.208, 11.766], [3.29, 5.213, 6.168], [8.264, 8.382, 15.079], [7.97, 4.186, 11.936], [4.629, 6.586, 9.323], [2.587, 0.889, 10.283], [5.397, 3.97, 9.353], [2.161, 8.247, 10.976], [8.251, 6.801, 12.074], [1.117, 7.121, 7.219], [7.386, 2.635, 12.096], [1.428, 1.684, 5.624], [7.371, 4.934, 5.377], [9.78, 4.975, 8.471], [2.578, 9.102, 12.312], [6.162, 5.963, 5.866], [6.855, 2.518, 6.229], [9.676, 9.382, 6.772], [8.59, 4.231, 7.645], [10.389, 1.69, 6.193], [5.448, 7.975, 9.328], [3.717, 4.89, 7.698], [0.492, 8.458, 6.527], [8.007, 9.749, 14.228], [9.191, 5.25, 9.945], [5.386, 2.369, 9.649], [7.991, 7.968, 10.939], [3.558, 9.404, 24.309], [1.804, 1.61, 16.896], [4.322, 4.333, 12.742], [1.862, 2.742, 15.313], [1.809, 3.004, 23.879], [1.809, 8.252, 23.876], [0.066, 4.326, 18.867], [7.06, 6.963, 24.245], [5.393, 0.738, 18.764], [3.558, 5.588, 22.778], [5.309, 8.252, 23.877], [1.669, 0.552, 18.872], [7.034, 3.249, 20.438], [7.116, 8.384, 20.586], [8.242, 8.178, 18.36], [0.062, 0.339, 22.778], [5.655, 3.295, 18.282], [-0.137, 4.224, 16.811], [0.056, 4.154, 24.302], [5.308, 9.719, 22.489], [2.033, 2.045, 20.176], [5.368, 2.161, 20.157], [5.432, 7.121, 20.186], [9.26, 5.778, 16.379], [7.108, 4.637, 18.729], [1.565, 5.717, 18.574], [0.06, 6.965, 24.245], [3.56, 1.714, 24.251], [1.809, 4.468, 22.487], [7.047, 9.848, 19.098], [3.581, 10.061, 18.769], [8.811, 9.723, 22.485], [1.811, 1.741, 22.297], [8.812, 6.994, 22.291], [8.809, 3.002, 23.872], [0.06, 9.406, 24.303], [8.645, 2.002, 20.132], [7.056, 4.152, 24.298], [5.306, 1.74, 22.291], [7.06, 1.713, 24.242], [8.807, 7.191, 20.124], [1.697, 7.006, 20.065], [5.309, 6.991, 22.293], [6.996, 0.704, 20.715], [5.307, 3.002, 23.872], [8.808, 4.471, 22.484], [8.814, 1.743, 22.289], [0.058, 5.588, 22.777], [1.811, 6.99, 22.294], [7.059, 0.336, 22.776], [0.135, 0.829, 16.415], [3.559, 4.155, 24.304], [1.757, 3.073, 18.328], [7.058, 5.588, 22.777], [3.559, 0.337, 22.782], [0.09, 2.736, 20.33], [5.138, 8.669, 18.929], [3.446, 0.459, 16.965], [3.588, 6.282, 20.609], [3.556, 0.56, 20.628], [1.812, 9.716, 22.485], [8.81, 8.255, 23.873], [8.945, 5.154, 14.588], [3.559, 6.963, 24.249], [0.059, 1.713, 24.248], [5.306, 4.469, 22.482], [-0.004, 8.23, 20.012], [7.059, 9.404, 24.302], [8.692, 3.24, 18.55], [7.241, 5.463, 16.718], [8.868, 0.354, 19.042], [1.531, 8.762, 13.442], [9.828, 2.66, 14.787], [0.036, 5.668, 20.664], [7.071, 5.818, 20.526], [3.633, 3.202, 20.136], [5.898, 1.458, 16.168], [4.625, 0.272, 14.388], [9.029, 5.753, 18.617], [3.378, 2.423, 13.419], [4.136, 8.806, 12.66], [3.676, 4.603, 17.61], [6.635, 2.697, 13.513], [10.247, 7.402, 13.727], [10.52, 7.266, 16.01], [4.674, 3.648, 15.557], [2.422, 8.426, 18.844], [6.762, 9.912, 17.091], [6.44, 7.766, 16.728], [6.005, 5.06, 13.975], [10.383, 9.245, 17.642], [8.063, 0.687, 14.944]]}, "notes_on_the_results": {"known_limit": "Where our DFT code holds a lanthanide's 4f shell in the core, it uses pslibrary's PAW files with an added f projector. That projector was set by agreement with VASP, so a repeat in VASP isn't wholly independent. "}, "run_times": ["melt and quench of 2 cells with the learned potential PET-MAD, 64 runs (164 atoms): 2,032 to 6,404 s each on 4 vCPUs (AMD EPYC, Intel Xeon).", "r²SCAN relaxation in our DFT code, 127 runs (164 atoms): 385 to 2,608 s each on 16 vCPUs (AMD EPYC, Intel Xeon).", "HSE06 single point in our DFT code, 4 runs (164 atoms): 927 to 1,540 s each on 16 vCPUs (AMD EPYC)."]}